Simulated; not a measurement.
{"series": "Ions by the loss of NMe2 from PHₙ(NMe2), in the gas", "what_changes": "the number of H ligands, n", "about": "These values are gathered from the members' own records, and the series may have further members that aren't given here. A pair of members is compared in the methods that have both. The methods disagree on it if two put it in opposite orders, each by more than any stated margin, and it's otherwise too close to tell if one is within that margin. Signs are counted likewise. A percentage is null where the mean size is within the margin. Agreement between methods doesn't show that they're right.", "quantities": [{"quantity": "the threshold at 0 K of dissociative attachment, with the electron on what is lost, in eV", "methods_and_checks": ["A threshold is the least energy that an electron has to bring for the parts at rest, with no barrier or resonance calculated, and a negative one means that the step gives out energy. Single points in PySCF, in a triple-zeta basis with diffuse functions (quadruple zeta for CCSD(T)), on ωB97X-D3(BJ) structures, with a shared spin–orbit shift and, unless the value is vertical, zero-point energy. A member may never have been made. Each ion has the lowest form that any start reached. Other isomers weren't searched for, and may lie lower. Thresholds of attachment aren't checked against measurements."], "members": [{"member": "e⁻ + P(NMe2) → P + NMe2⁻", "note": "In the reference determinant of CCSD(T), P(NMe2) is a mixture of spins (⟨S²⟩ is 0.63, against 0.00 for a pure singlet), which makes CCSD(T) less sure.", "ωB97M-V": 2.53, "PBE0-D3(BJ)": 2.41, "r²SCAN-D4": 2.27, "B2GP-PLYP-D3(BJ)": 2.32, "CCSD(T)": 2.26}, {"member": "e⁻ + PH(NMe2) → PH + NMe2⁻", "ωB97M-V": 2.53, "PBE0-D3(BJ)": 2.48, "r²SCAN-D4": 2.34, "B2GP-PLYP-D3(BJ)": 2.45, "CCSD(T)": 2.39}, {"member": "e⁻ + PH2(NMe2) → PH2 + NMe2⁻", "ωB97M-V": 2.36, "PBE0-D3(BJ)": 2.27, "r²SCAN-D4": 2.07, "B2GP-PLYP-D3(BJ)": 2.3, "CCSD(T)": 2.29}], "agreement": {"margin": 0.05, "all methods": {"on_each_member's_sign": {"agree": 3, "disagree": 0}, "on_each_pair's_order": {"agree": 1, "disagree": 0, "too_close_to_tell": 2}}, "PBE0-D3(BJ) against ωB97M-V": {"on_each_member's_sign": {"agree": 3, "disagree": 0}, "on_each_pair's_order": {"agree": 2, "disagree": 0, "too_close_to_tell": 1}, "mean_difference": -0.0867, "mean_absolute_difference_as_percent_of_the_mean_size": 3.5, "mean_absolute_difference_in_changes_between_members_as_percent_of_their_mean_size": 41.2}, "r²SCAN-D4 against ωB97M-V": {"on_each_member's_sign": {"agree": 3, "disagree": 0}, "on_each_pair's_order": {"agree": 2, "disagree": 0, "too_close_to_tell": 1}, "mean_difference": -0.247, "mean_absolute_difference_as_percent_of_the_mean_size": 10.0, "mean_absolute_difference_in_changes_between_members_as_percent_of_their_mean_size": 58.8}, "B2GP-PLYP-D3(BJ) against ωB97M-V": {"on_each_member's_sign": {"agree": 3, "disagree": 0}, "on_each_pair's_order": {"agree": 1, "disagree": 0, "too_close_to_tell": 2}, "mean_difference": -0.117, "mean_absolute_difference_as_percent_of_the_mean_size": 4.7, "mean_absolute_difference_in_changes_between_members_as_percent_of_their_mean_size": 88.2}, "CCSD(T) against ωB97M-V": {"on_each_member's_sign": {"agree": 3, "disagree": 0}, "on_each_pair's_order": {"agree": 1, "disagree": 0, "too_close_to_tell": 2}, "mean_difference": -0.16, "mean_absolute_difference_as_percent_of_the_mean_size": 6.5, "mean_absolute_difference_in_changes_between_members_as_percent_of_their_mean_size": 117.6}}}, {"quantity": "the threshold at 0 K of dissociative ionisation, in eV", "methods_and_checks": ["A threshold is the least energy that an electron has to bring for the parts at rest, with no barrier or resonance calculated, and a negative one means that the step gives out energy. Single points in PySCF, in a triple-zeta basis with diffuse functions (quadruple zeta for CCSD(T)), on ωB97X-D3(BJ) structures, with a shared spin–orbit shift and, unless the value is vertical, zero-point energy. A member may never have been made. Each ion has the lowest form that any start reached. Other isomers weren't searched for, and may lie lower. The check that follows covers only the members that are marked as within it. On 16 measured thresholds of dissociative ionisation (of halomethanes, three hydrides and three carbonyls), ωB97M-V is off by a mean of 0.25 eV (2.1%), which passes the limit of 3% that was set beforehand, as do its trends."], "members": [{"member": "e⁻ + P(NMe2) → P⁺ + NMe2 + 2 e⁻", "note": "In the reference determinant of CCSD(T), P(NMe2) is a mixture of spins (⟨S²⟩ is 0.63, against 0.00 for a pure singlet), which makes CCSD(T) less sure.", "ωB97M-V": 13.25, "PBE0-D3(BJ)": 13.32, "r²SCAN-D4": 13.28, "B2GP-PLYP-D3(BJ)": 13.13, "CCSD(T)": 13.26}, {"member": "e⁻ + PH(NMe2) → PH⁺ + NMe2 + 2 e⁻", "ωB97M-V": 12.95, "PBE0-D3(BJ)": 13.13, "r²SCAN-D4": 13.13, "B2GP-PLYP-D3(BJ)": 12.97, "CCSD(T)": 13.03}, {"member": "e⁻ + PH2(NMe2) → PH2⁺ + NMe2 + 2 e⁻", "ωB97M-V": 12.51, "PBE0-D3(BJ)": 12.66, "r²SCAN-D4": 12.63, "B2GP-PLYP-D3(BJ)": 12.55, "CCSD(T)": 12.59}], "agreement": {"margin": 0.05, "all methods": {"on_each_member's_sign": {"agree": 3, "disagree": 0}, "on_each_pair's_order": {"agree": 3, "disagree": 0}}, "PBE0-D3(BJ) against ωB97M-V": {"on_each_member's_sign": {"agree": 3, "disagree": 0}, "on_each_pair's_order": {"agree": 3, "disagree": 0}, "mean_difference": 0.133, "mean_absolute_difference_as_percent_of_the_mean_size": 1.0, "mean_absolute_difference_in_changes_between_members_as_percent_of_their_mean_size": 14.9}, "r²SCAN-D4 against ωB97M-V": {"on_each_member's_sign": {"agree": 3, "disagree": 0}, "on_each_pair's_order": {"agree": 3, "disagree": 0}, "mean_difference": 0.11, "mean_absolute_difference_as_percent_of_the_mean_size": 0.9, "mean_absolute_difference_in_changes_between_members_as_percent_of_their_mean_size": 20.3}, "B2GP-PLYP-D3(BJ) against ωB97M-V": {"on_each_member's_sign": {"agree": 3, "disagree": 0}, "on_each_pair's_order": {"agree": 3, "disagree": 0}, "mean_difference": -0.02, "mean_absolute_difference_as_percent_of_the_mean_size": 0.5, "mean_absolute_difference_in_changes_between_members_as_percent_of_their_mean_size": 21.6}, "CCSD(T) against ωB97M-V": {"on_each_member's_sign": {"agree": 3, "disagree": 0}, "on_each_pair's_order": {"agree": 3, "disagree": 0}, "mean_difference": 0.0567, "mean_absolute_difference_as_percent_of_the_mean_size": 0.4, "mean_absolute_difference_in_changes_between_members_as_percent_of_their_mean_size": 9.5}}}, {"quantity": "the threshold at 0 K of dissociative attachment, with the electron on what remains, in eV", "methods_and_checks": ["A threshold is the least energy that an electron has to bring for the parts at rest, with no barrier or resonance calculated, and a negative one means that the step gives out energy. Single points in PySCF, in a triple-zeta basis with diffuse functions (quadruple zeta for CCSD(T)), on ωB97X-D3(BJ) structures, with a shared spin–orbit shift and, unless the value is vertical, zero-point energy. A member may never have been made. Each ion has the lowest form that any start reached. Other isomers weren't searched for, and may lie lower. Thresholds of attachment aren't checked against measurements."], "members": [{"member": "e⁻ + P(NMe2) → P⁻ + NMe2", "note": "In the reference determinant of CCSD(T), P(NMe2) is a mixture of spins (⟨S²⟩ is 0.63, against 0.00 for a pure singlet), which makes CCSD(T) less sure.", "ωB97M-V": 2.22, "PBE0-D3(BJ)": 2.04, "r²SCAN-D4": 1.9, "B2GP-PLYP-D3(BJ)": 2.12, "CCSD(T)": 2.09}, {"member": "e⁻ + PH(NMe2) → PH⁻ + NMe2", "ωB97M-V": 1.97, "PBE0-D3(BJ)": 1.92, "r²SCAN-D4": 1.76, "B2GP-PLYP-D3(BJ)": 2.01, "CCSD(T)": 1.94}, {"member": "e⁻ + PH2(NMe2) → PH2⁻ + NMe2", "ωB97M-V": 1.6, "PBE0-D3(BJ)": 1.52, "r²SCAN-D4": 1.35, "B2GP-PLYP-D3(BJ)": 1.65, "CCSD(T)": 1.59}], "agreement": {"margin": 0.05, "all methods": {"on_each_member's_sign": {"agree": 3, "disagree": 0}, "on_each_pair's_order": {"agree": 3, "disagree": 0}}, "PBE0-D3(BJ) against ωB97M-V": {"on_each_member's_sign": {"agree": 3, "disagree": 0}, "on_each_pair's_order": {"agree": 3, "disagree": 0}, "mean_difference": -0.103, "mean_absolute_difference_as_percent_of_the_mean_size": 5.4, "mean_absolute_difference_in_changes_between_members_as_percent_of_their_mean_size": 21.0}, "r²SCAN-D4 against ωB97M-V": {"on_each_member's_sign": {"agree": 3, "disagree": 0}, "on_each_pair's_order": {"agree": 3, "disagree": 0}, "mean_difference": -0.26, "mean_absolute_difference_as_percent_of_the_mean_size": 13.5, "mean_absolute_difference_in_changes_between_members_as_percent_of_their_mean_size": 17.7}, "B2GP-PLYP-D3(BJ) against ωB97M-V": {"on_each_member's_sign": {"agree": 3, "disagree": 0}, "on_each_pair's_order": {"agree": 3, "disagree": 0}, "mean_difference": -0.00333, "mean_absolute_difference_as_percent_of_the_mean_size": 3.3, "mean_absolute_difference_in_changes_between_members_as_percent_of_their_mean_size": 24.2}, "CCSD(T) against ωB97M-V": {"on_each_member's_sign": {"agree": 3, "disagree": 0}, "on_each_pair's_order": {"agree": 3, "disagree": 0}, "mean_difference": -0.0567, "mean_absolute_difference_as_percent_of_the_mean_size": 2.9, "mean_absolute_difference_in_changes_between_members_as_percent_of_their_mean_size": 19.4}}}]}